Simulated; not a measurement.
{"formula": "Mg3Si2O5(OH)4", "space_group": "P31m", "property": "spin–orbit splittings at the band edges", "method": {"name": "r²SCAN with spin–orbit coupling", "program": "dft", "known_error": "In our tests on 11 semiconductors with no atom heavier than tellurium, r²SCAN's split-off energies were typically 5% under the measured ones (in Carrier and Wei, arXiv:cond-mat/0403409), while its gaps are usually too narrow, and its spin splittings have had only one test against measurement (Sakano et al., arXiv:1205.3005)."}, "notes": ["The bands, and so the gap, were made self-consistent with spin–orbit coupling, with no atom moved.", "The remaining notes are on the crystal's structure and ground state.", "The gap in r²SCAN+rVV10 is typically 20 to 30% too narrow, by our tests."], "values": {"r²SCAN_gap_without_the_coupling_eV": 5.09, "r²SCAN_gap_with_the_coupling_eV": 5.08, "valence_top_at": "A", "conduction_bottom_at": "Γ", "valence_spin_splitting_meV": 0, "valence_spin_splitting_coefficient_α_eV_Å": "under 0.05", "conduction_spin_splitting_meV": 0, "conduction_spin_splitting_coefficient_α_eV_Å": "under 0.05"}, "structure": {"cell": {"a": 5.302, "c": 7.216}, "sites": [["Mg", "3c", 0.3316, 0, 0], ["H", "1a", 0, 0, 0.2891], ["H", "3c", 0.6527, 0, 0.7329], ["Si", "2b", "1/3", "2/3", 0.3837], ["O", "1a", 0, 0, 0.1562], ["O", "2b", "1/3", "2/3", 0.1629], ["O", "3c", 0.5076, 0, 0.4675], ["O", "3c", 0.6656, 0, 0.8657]], "relaxed_in": "r²SCAN+rVV10", "starting_structure": "a measured one from the Crystallography Open Database"}, "ground_state": {"method": "r²SCAN+rVV10", "program": "dft", "energy_above_hull_meV_per_atom": 0, "magnetic_order": "none"}, "notes_on_the_results": {"notes": ["Without the coupling, neither edge is a threefold level that lies clear of the other bands, so no split-off energy is given.", "Spins at the valence edge: the band's two branches lie within 1 meV of each other. Near A they have no splitting that is linear in k, or one with a coefficient under 0.05 eV Å.", "Spins at the conduction edge: the band's two branches lie within 1 meV of each other. Near Γ they have no splitting that is linear in k, or one with a coefficient under 0.05 eV Å."]}, "run_times": {"this_property": ["r²SCAN single point, 2 runs (18 atoms): 8 s (81 k-points) and 13 s (245 k-points) on 4 vCPUs (AMD EPYC).", "r²SCAN single point with band energies, 2 runs (18 atoms, 81 k-points): 10 s (bands at 6 k-points) and 17 s (bands at 51 k-points) on 4 vCPUs (AMD EPYC).", "r²SCAN+SOC single point with band energies (18 atoms, 81 k-points, with a search for the band edges over many further k-points): 24 s on 16 vCPUs (AMD EPYC).", "Together these used 9.6 vCPU-minutes."]}}